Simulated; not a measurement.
{"material": "amorphous Ta₂O₅ on Si", "family": "amorphous insulators on silicon, germanium and other cubic channels", "design": {"channel": "Si", "host": "Ta", "guest": null, "share": 0.1, "nitrogen": 0}, "what": "one periodic stack of amorphous Ta₂O₅ and Si(001), with two interfaces", "formula": "Ta30O91Si88", "method": "A stack is periodic, with two abrupt interfaces on Si(001), and has no native oxide, interlayer, hydrogen or fixed charge. The insulator has just enough extra anions to take the electrons of the faces' cut bonds. The insulator was melted and quenched between the faces by the learned potential PET-MAD, with every mass set to 25 u, under restraints that keep the channel whole, its back bonds free of anions, the anions apart and the film unpolarised. Then r²SCAN relaxed it for up to about eight steps at one k-point, with the channel's inner planes held, and lined up the two sides by the potentials at their atoms. The insulator's edges are medians over 6 cells of the glass alone, which PET-MAD quenched and r²SCAN relaxed. They are from PBE0 with 1/ε∞ of exact exchange, in one snapshot of PET-MAD's zero-point and 300 K vibrations. The channel's edges are HSE06's at r²SCAN's lattice, with the valence edge raised as spin–orbit coupling raises r²SCAN's. The code is our DFT code, but for the channel's lattice and spin–orbit shift and the glass's ε∞, which are VASP's.", "check_against_measurements": {"summary": "This method failed its check, against internal photoemission from one group on 12 channels and photoemission from seven groups on silicon. Between channels, a change in the insulator's conduction edge over the channel's valence edge was 0.68 eV off (root mean square), where 0.5 was allowed and predicting no change gives 0.70. A change of insulator was 0.69 eV off for electrons, against 0.64, and 0.87 for holes, against 0.92. Without silica, both were about twice as far off as predicting no change. Against internal photoemission, the conduction edges of insulators other than silica lay 0.5 eV too low on silicon, on average, and 0.5 eV too high on germanium. Barriers for holes were 0.7 eV too high on average, and Al₂O₃'s and HfO₂'s on silicon 0.9 to 2.3 eV too high. Nine of the alloy channels weren't compared, SiGe among them. The channel's gap, which the barrier for electrons subtracts, is unchecked, as are the density, the permittivity and the bonds.", "properties": {}}, "caveats": ["The potential feels no long-range field, and it sets where the ions near the interface end up, and so the interface's dipole. Melting eight pairs again in r²SCAN moved their mean barriers by up to 0.7 eV, and the standard errors leave that out.", "A stack has a gap if r²SCAN gives it over 0.3 eV at its one k-point. The others are averaged in, and the mean is unsound if they are the majority.", "By our own rule, a cell is partly crystallised if its cations' strongest Bragg peak is over half a perfect crystal's. Glassy ones have 0.15 to 0.4 of it, and some lie between.", "The hybrid's gaps of these glasses can miss those of real films by about 2 eV either way. Silica's is 9.9 eV against a measured 8.9 (Afanas'ev and Stesmans, 2000)."], "against_photoemission": "In this design's mean, the barrier for holes is 0.93 eV above one group's measured value.", "this_stack": {"electron_barrier_ev": -0.007, "hole_barrier_ev": 4.569, "r2scan_gap_at_one_k_point_ev": 0.038}, "mean_of_all_stacks": {"electron_barrier_ev": 0.481, "hole_barrier_ev": 4.081, "percent_with_a_gap": 60.0}, "partly_crystallised": false, "strongest_bragg_peak_of_the_cations": 0.256, "mean_atom_of_the_channel_faces": {"bonds_to_insulator_anions": 2.188, "bonds_to_insulator_cations": 0.0, "bonds_along_the_face": 0.0, "share_with_under_four_bonds": 0.0}, "largest_force_left_ev_angstrom": 0.11, "quench_ps": 14.1, "structure_from_learned_potential": {"lattice_angstrom": [[10.88, 0.0, 0.0], [0.0, 10.88, 0.0], [0.0, 0.0, 31.501]], "sites_fractional": [["Si", 0.0147, 0.0329, 0.4295], ["Si", 0.2299, 0.2261, 0.43], ["Si", 0.9982, 0.4578, 0.4362], ["Si", 0.2724, 0.7845, 0.4362], ["Si", 0.5013, 0.9665, 0.4321], ["Si", 0.7587, 0.2887, 0.4527], ["Si", 0.53, 0.5285, 0.4268], ["Si", 0.7352, 0.734, 0.4268], ["Si", 0.1257, 0.3648, 0.3854], ["Si", 0.3862, 0.12, 0.3927], ["Si", 0.1278, 0.8825, 0.3906], ["Si", 0.3709, 0.6312, 0.3907], ["Si", 0.638, 0.3683, 0.3917], ["Si", 0.8703, 0.1378, 0.3874], ["Si", 0.6276, 0.8687, 0.3824], ["Si", 0.8914, 0.6183, 0.3939], ["Si", 0.997, 0.2477, 0.3429], ["Si", 0.255, 0.0032, 0.3466], ["Si", 0.0043, 0.7506, 0.348], ["Si", 0.2504, 0.5015, 0.3466], ["Si", 0.5039, 0.2503, 0.348], ["Si", 0.7541, 0.0043, 0.3449], ["Si", 0.4947, 0.7466, 0.3436], ["Si", 0.7579, 0.5004, 0.3477], ["Si", 0.125, 0.125, 0.3022], ["Si", 0.375, 0.375, 0.3022], ["Si", 0.125, 0.625, 0.3022], ["Si", 0.375, 0.875, 0.3022], ["Si", 0.625, 0.125, 0.3022], ["Si", 0.875, 0.375, 0.3022], ["Si", 0.625, 0.625, 0.3022], ["Si", 0.875, 0.875, 0.3022], ["Si", 0.0, 0.0, 0.259], ["Si", 0.25, 0.25, 0.259], ["Si", 0.0, 0.5, 0.259], ["Si", 0.25, 0.75, 0.259], ["Si", 0.5, 0.0, 0.259], ["Si", 0.75, 0.25, 0.259], ["Si", 0.5, 0.5, 0.259], ["Si", 0.75, 0.75, 0.259], ["Si", 0.125, 0.375, 0.2159], ["Si", 0.375, 0.125, 0.2159], ["Si", 0.125, 0.875, 0.2159], ["Si", 0.375, 0.625, 0.2159], ["Si", 0.625, 0.375, 0.2159], ["Si", 0.875, 0.125, 0.2159], ["Si", 0.625, 0.875, 0.2159], ["Si", 0.875, 0.625, 0.2159], ["Si", 0.0, 0.25, 0.1727], ["Si", 0.25, 0.0, 0.1727], ["Si", 0.0, 0.75, 0.1727], ["Si", 0.25, 0.5, 0.1727], ["Si", 0.5, 0.25, 0.1727], ["Si", 0.75, 0.0, 0.1727], ["Si", 0.5, 0.75, 0.1727], ["Si", 0.75, 0.5, 0.1727], ["Si", 0.125, 0.125, 0.1295], ["Si", 0.375, 0.375, 0.1295], ["Si", 0.125, 0.625, 0.1295], ["Si", 0.375, 0.875, 0.1295], ["Si", 0.625, 0.125, 0.1295], ["Si", 0.875, 0.375, 0.1295], ["Si", 0.625, 0.625, 0.1295], ["Si", 0.875, 0.875, 0.1295], ["Si", 0.9984, 0.004, 0.0854], ["Si", 0.2486, 0.2471, 0.085], ["Si", 0.9995, 0.499, 0.0858], ["Si", 0.2519, 0.7455, 0.0854], ["Si", 0.4984, 0.0043, 0.0878], ["Si", 0.7465, 0.2536, 0.086], ["Si", 0.5041, 0.501, 0.0849], ["Si", 0.7482, 0.75, 0.0857], ["Si", 0.1235, 0.3735, 0.0415], ["Si", 0.3803, 0.1256, 0.0422], ["Si", 0.1242, 0.8736, 0.0446], ["Si", 0.3843, 0.6278, 0.0397], ["Si", 0.6274, 0.378, 0.0409], ["Si", 0.8687, 0.129, 0.0419], ["Si", 0.6254, 0.8859, 0.0453], ["Si", 0.8635, 0.6138, 0.0438], ["Si", 0.9691, 0.2752, 0.9996], ["Si", 0.2769, 0.973, 0.0029], ["Si", 0.9813, 0.7541, 0.0058], ["Si", 0.2868, 0.4647, 0.0027], ["Si", 0.5022, 0.2504, 0.9958], ["Si", 0.7162, 0.0323, 0.9987], ["Si", 0.4946, 0.7829, 0.9993], ["Si", 0.7716, 0.4893, 0.9836], ["Ta", 0.883, 0.6284, 0.6979], ["O", 0.0945, 0.6922, 0.7589], ["O", 0.9945, 0.6756, 0.6577], ["O", 0.3406, 0.8211, 0.5519], ["Ta", 0.6776, 0.0751, 0.6915], ["Ta", 0.5901, 0.0592, 0.7993], ["O", 0.4794, 0.6298, 0.8214], ["O", 0.7292, 0.7516, 0.8089], ["O", 0.5345, 0.9041, 0.8134], ["Ta", 0.8019, 0.8723, 0.7779], ["O", 0.1588, 0.295, 0.5531], ["Ta", 0.8533, 0.5703, 0.8814], ["O", 0.4089, 0.0745, 0.7091], ["O", 0.264, 0.2659, 0.7364], ["O", 0.4234, 0.1377, 0.7952], ["O", 0.5919, 0.7424, 0.6135], ["O", 0.008, 0.5014, 0.904], ["O", 0.3854, 0.3589, 0.996], ["Ta", 0.6639, 0.5922, 0.6119], ["O", 0.1258, 0.1255, 0.4457], ["Ta", 0.0071, 0.8024, 0.6134], ["O", 0.6196, 0.1886, 0.652], ["O", 0.6529, 0.5483, 0.5529], ["O", 0.3162, 0.3291, 0.6177], ["O", 0.5946, 0.994, 0.472], ["O", 0.3789, 0.4316, 0.5385], ["O", 0.8191, 0.7341, 0.6013], ["O", 0.5589, 0.3, 0.5681], ["O", 0.7412, 0.2079, 0.9119], ["Ta", 0.1318, 0.6005, 0.925], ["O", 0.2077, 0.7501, 0.4817], ["O", 0.8743, 0.8238, 0.9778], ["O", 0.3479, 0.0184, 0.8679], ["O", 0.1388, 0.0204, 0.7308], ["Ta", 0.2219, 0.1899, 0.5983], ["O", 0.3599, 0.8999, 0.6409], ["O", 0.8279, 0.7674, 0.7261], ["O", 0.7695, 0.0086, 0.8189], ["O", 0.2154, 0.6836, 0.8825], ["O", 0.7642, 0.4285, 0.8741], ["O", 0.8861, 0.3684, 0.4525], ["O", 0.4383, 0.7915, 0.8853], ["Ta", 0.2842, 0.1569, 0.8387], ["O", 0.9523, 0.5166, 0.7349], ["O", 0.4792, 0.487, 0.4731], ["Ta", 0.7693, 0.9823, 0.4887], ["O", 0.6088, 0.1742, 0.7449], ["O", 0.6773, 0.6545, 0.8844], ["O", 0.7753, 0.9548, 0.5471], ["O", 0.74, 0.9808, 0.9478], ["O", 0.0349, 0.1635, 0.6077], ["Ta", 0.2797, 0.8547, 0.8716], ["Ta", 0.0668, 0.5297, 0.7857], ["O", 0.0878, 0.9175, 0.6567], ["O", 0.9396, 0.9816, 0.4709], ["Ta", 0.2819, 0.9792, 0.6873], ["O", 0.5533, 0.4711, 0.6266], ["O", 0.6651, 0.9381, 0.6561], ["O", 0.1993, 0.0405, 0.9652], ["O", 0.2328, 0.5268, 0.8055], ["O", 0.2352, 0.8546, 0.8134], ["O", 0.5058, 0.2585, 0.9408], ["O", 0.6567, 0.4441, 0.9508], ["Ta", 0.7568, 0.7844, 0.9336], ["O", 0.6346, 0.63, 0.4404], ["O", 0.0202, 0.8053, 0.5516], ["O", 0.2716, 0.8375, 0.7231], ["O", 0.5112, 0.4181, 0.8659], ["O", 0.6014, 0.7529, 0.9627], ["O", 0.6787, 0.8841, 0.8847], ["O", 0.8428, 0.088, 0.6872], ["O", 0.7661, 0.8149, 0.4691], ["O", 0.6736, 0.3548, 0.4905], ["Ta", 0.4891, 0.2921, 0.6234], ["Ta", 0.4425, 0.2479, 0.7362], ["O", 0.8152, 0.5987, 0.9472], ["O", 0.2505, 0.0477, 0.5645], ["Ta", 0.7549, 0.0523, 0.8871], ["Ta", 0.4031, 0.4687, 0.8214], ["O", 0.0109, 0.1965, 0.9574], ["O", 0.8914, 0.9513, 0.6211], ["Ta", 0.6209, 0.3394, 0.9065], ["O", 0.0224, 0.2117, 0.6999], ["O", 0.3784, 0.8726, 0.9825], ["Ta", 0.0825, 0.0772, 0.9218], ["O", 0.9548, 0.5697, 0.827], ["O", 0.7622, 0.5586, 0.6636], ["O", 0.6135, 0.1374, 0.8516], ["O", 0.4643, 0.3254, 0.6866], ["O", 0.8892, 0.7458, 0.8933], ["O", 0.5633, 0.9502, 0.5769], ["O", 0.3887, 0.8758, 0.4479], ["Ta", 0.7201, 0.884, 0.6008], ["O", 0.0919, 0.4736, 0.4765], ["O", 0.244, 0.5033, 0.9527], ["Ta", 0.3952, 0.9533, 0.5857], ["Ta", 0.1833, 0.7398, 0.5425], ["O", 0.1695, 0.7503, 0.6059], ["Ta", 0.1121, 0.2096, 0.7501], ["Ta", 0.5762, 0.7546, 0.8493], ["O", 0.3095, 0.3246, 0.8408], ["Ta", 0.1413, 0.8571, 0.7643], ["O", 0.2736, 0.3039, 0.4718], ["O", 0.9264, 0.042, 0.8916], ["O", 0.7731, 0.1553, 0.4765], ["O", 0.4625, 0.3907, 0.7735], ["O", 0.4078, 0.1299, 0.61], ["O", 0.1539, 0.1195, 0.8027], ["Ta", 0.5547, 0.4277, 0.5246], ["O", 0.1682, 0.1767, 0.8861], ["O", 0.8795, 0.3844, 0.9809], ["O", 0.0581, 0.3513, 0.7795], ["O", 0.6137, 0.1363, 0.9935], ["Ta", 0.2187, 0.4127, 0.5161], ["O", 0.0756, 0.6944, 0.9691], ["O", 0.1432, 0.9132, 0.9006], ["O", 0.1821, 0.5719, 0.5446], ["Ta", 0.0056, 0.077, 0.6564], ["O", 0.1993, 0.1154, 0.6568], ["O", 0.9748, 0.8986, 0.7805], ["O", 0.6796, 0.9639, 0.7463]]}, "structure_after_r2scan": {"lattice_angstrom": [[10.88, 0.0, 0.0], [0.0, 10.88, 0.0], [0.0, 0.0, 31.501]], "sites_fractional": [["Si", 0.0139, 0.035, 0.4284], ["Si", 0.227, 0.2258, 0.4273], ["Si", 0.9967, 0.4587, 0.4368], ["Si", 0.2709, 0.791, 0.4339], ["Si", 0.5012, 0.9684, 0.4309], ["Si", 0.7597, 0.2839, 0.4477], ["Si", 0.5249, 0.5352, 0.4304], ["Si", 0.7347, 0.7356, 0.4265], ["Si", 0.1223, 0.3669, 0.385], ["Si", 0.3861, 0.121, 0.3922], ["Si", 0.1249, 0.8852, 0.3892], ["Si", 0.3679, 0.6324, 0.3914], ["Si", 0.6292, 0.3751, 0.3928], ["Si", 0.8671, 0.1419, 0.388], ["Si", 0.6277, 0.8694, 0.382], ["Si", 0.8914, 0.6196, 0.3948], ["Si", 0.9961, 0.2479, 0.3427], ["Si", 0.2554, 0.0039, 0.346], ["Si", 0.0032, 0.7496, 0.3476], ["Si", 0.2497, 0.5015, 0.3465], ["Si", 0.5035, 0.2517, 0.3477], ["Si", 0.7543, 0.0052, 0.3449], ["Si", 0.4944, 0.7461, 0.3438], ["Si", 0.7566, 0.5007, 0.3486], ["Si", 0.125, 0.125, 0.3022], ["Si", 0.375, 0.375, 0.3022], ["Si", 0.125, 0.625, 0.3022], ["Si", 0.375, 0.875, 0.3022], ["Si", 0.625, 0.125, 0.3022], ["Si", 0.875, 0.375, 0.3022], ["Si", 0.625, 0.625, 0.3022], ["Si", 0.875, 0.875, 0.3022], ["Si", 0.0, 0.0, 0.259], ["Si", 0.25, 0.25, 0.259], ["Si", 0.0, 0.5, 0.259], ["Si", 0.25, 0.75, 0.259], ["Si", 0.5, 0.0, 0.259], ["Si", 0.75, 0.25, 0.259], ["Si", 0.5, 0.5, 0.259], ["Si", 0.75, 0.75, 0.259], ["Si", 0.125, 0.375, 0.2159], ["Si", 0.375, 0.125, 0.2159], ["Si", 0.125, 0.875, 0.2159], ["Si", 0.375, 0.625, 0.2159], ["Si", 0.625, 0.375, 0.2159], ["Si", 0.875, 0.125, 0.2159], ["Si", 0.625, 0.875, 0.2159], ["Si", 0.875, 0.625, 0.2159], ["Si", 0.0, 0.25, 0.1727], ["Si", 0.25, 0.0, 0.1727], ["Si", 0.0, 0.75, 0.1727], ["Si", 0.25, 0.5, 0.1727], ["Si", 0.5, 0.25, 0.1727], ["Si", 0.75, 0.0, 0.1727], ["Si", 0.5, 0.75, 0.1727], ["Si", 0.75, 0.5, 0.1727], ["Si", 0.125, 0.125, 0.1295], ["Si", 0.375, 0.375, 0.1295], ["Si", 0.125, 0.625, 0.1295], ["Si", 0.375, 0.875, 0.1295], ["Si", 0.625, 0.125, 0.1295], ["Si", 0.875, 0.375, 0.1295], ["Si", 0.625, 0.625, 0.1295], ["Si", 0.875, 0.875, 0.1295], ["Si", 0.9983, 0.0036, 0.0855], ["Si", 0.247, 0.2473, 0.0854], ["Si", 0.999, 0.4993, 0.0861], ["Si", 0.2497, 0.7472, 0.0852], ["Si", 0.4974, 0.0038, 0.0882], ["Si", 0.7459, 0.2534, 0.0861], ["Si", 0.5029, 0.5011, 0.085], ["Si", 0.7495, 0.749, 0.0861], ["Si", 0.1191, 0.3716, 0.0416], ["Si", 0.3759, 0.1231, 0.043], ["Si", 0.1224, 0.8756, 0.0433], ["Si", 0.3794, 0.6268, 0.0399], ["Si", 0.6262, 0.3777, 0.0406], ["Si", 0.8668, 0.1254, 0.0422], ["Si", 0.6224, 0.8812, 0.0463], ["Si", 0.8643, 0.6139, 0.0432], ["Si", 0.9636, 0.2733, 0.0002], ["Si", 0.274, 0.9753, 0.0023], ["Si", 0.98, 0.754, 0.006], ["Si", 0.2831, 0.4616, 0.0039], ["Si", 0.4987, 0.2473, 0.9987], ["Si", 0.7108, 0.0285, 0.0008], ["Si", 0.4883, 0.7817, 0.0008], ["Si", 0.7623, 0.4837, 0.9892], ["Ta", 0.8877, 0.6337, 0.6967], ["O", 0.0839, 0.6992, 0.7641], ["O", 0.9957, 0.7246, 0.667], ["O", 0.3396, 0.836, 0.5569], ["Ta", 0.6825, 0.0837, 0.6949], ["Ta", 0.577, 0.0528, 0.8014], ["O", 0.4667, 0.6224, 0.8235], ["O", 0.7131, 0.7465, 0.811], ["O", 0.5208, 0.8971, 0.8132], ["Ta", 0.7843, 0.8655, 0.7783], ["O", 0.1542, 0.3163, 0.5545], ["Ta", 0.8442, 0.5612, 0.8842], ["O", 0.3927, 0.0804, 0.711], ["O", 0.2544, 0.2717, 0.7391], ["O", 0.4119, 0.133, 0.7961], ["O", 0.616, 0.754, 0.6125], ["O", 0.9997, 0.4966, 0.9058], ["O", 0.382, 0.3567, 0.9974], ["Ta", 0.663, 0.5926, 0.6115], ["O", 0.1235, 0.128, 0.4453], ["Ta", 0.0157, 0.8135, 0.6085], ["O", 0.626, 0.2054, 0.6583], ["O", 0.654, 0.5461, 0.554], ["O", 0.3206, 0.3455, 0.6194], ["O", 0.5941, 0.9976, 0.4708], ["O", 0.3916, 0.3735, 0.5359], ["O", 0.8446, 0.7582, 0.5969], ["O", 0.5844, 0.3173, 0.578], ["O", 0.7321, 0.2029, 0.9124], ["Ta", 0.1275, 0.5919, 0.9265], ["O", 0.2047, 0.7624, 0.4802], ["O", 0.8729, 0.8208, 0.9765], ["O", 0.3308, 0.0154, 0.8673], ["O", 0.1021, 0.0273, 0.7194], ["Ta", 0.2233, 0.2112, 0.5987], ["O", 0.3681, 0.9116, 0.6411], ["O", 0.8058, 0.7479, 0.7298], ["O", 0.7553, 0.001, 0.8204], ["O", 0.2065, 0.6769, 0.8832], ["O", 0.752, 0.4226, 0.8747], ["O", 0.8812, 0.3733, 0.453], ["O", 0.4254, 0.7911, 0.8861], ["Ta", 0.2654, 0.1474, 0.8364], ["O", 0.9668, 0.5198, 0.731], ["O", 0.4776, 0.5046, 0.4789], ["Ta", 0.7695, 0.9846, 0.4879], ["O", 0.6012, 0.1714, 0.7483], ["O", 0.6609, 0.6458, 0.8861], ["O", 0.7796, 0.963, 0.547], ["O", 0.7284, 0.9745, 0.9494], ["O", 0.0406, 0.1803, 0.61], ["Ta", 0.2646, 0.8487, 0.8728], ["Ta", 0.056, 0.5248, 0.7865], ["O", 0.1095, 0.9315, 0.6443], ["O", 0.9385, 0.9812, 0.4694], ["Ta", 0.2718, 0.9844, 0.6849], ["O", 0.5423, 0.4946, 0.6321], ["O", 0.6675, 0.955, 0.6564], ["O", 0.2012, 0.0444, 0.963], ["O", 0.2202, 0.5192, 0.8063], ["O", 0.2131, 0.8539, 0.8152], ["O", 0.4989, 0.2518, 0.9434], ["O", 0.6486, 0.4403, 0.9528], ["Ta", 0.7476, 0.7766, 0.9355], ["O", 0.6336, 0.6337, 0.4412], ["O", 0.0635, 0.86, 0.5524], ["O", 0.2526, 0.8531, 0.7243], ["O", 0.4952, 0.4104, 0.8692], ["O", 0.5915, 0.746, 0.9634], ["O", 0.666, 0.8764, 0.8866], ["O", 0.8487, 0.0944, 0.6928], ["O", 0.7645, 0.8169, 0.469], ["O", 0.6655, 0.3435, 0.4884], ["Ta", 0.4934, 0.306, 0.6283], ["Ta", 0.4327, 0.2457, 0.7383], ["O", 0.8032, 0.5932, 0.9483], ["O", 0.2675, 0.0772, 0.5633], ["Ta", 0.7423, 0.0451, 0.8896], ["Ta", 0.3907, 0.4612, 0.8246], ["O", 0.0062, 0.1962, 0.9572], ["O", 0.8921, 0.9715, 0.6238], ["Ta", 0.6111, 0.3364, 0.9095], ["O", 0.0226, 0.2362, 0.6955], ["O", 0.3765, 0.8743, 0.9826], ["Ta", 0.0716, 0.0717, 0.9228], ["O", 0.9419, 0.5597, 0.8277], ["O", 0.7867, 0.561, 0.6547], ["O", 0.5978, 0.1236, 0.8546], ["O", 0.4607, 0.3345, 0.6909], ["O", 0.8712, 0.7381, 0.8919], ["O", 0.5691, 0.9667, 0.5782], ["O", 0.3881, 0.8787, 0.4474], ["Ta", 0.7317, 0.8997, 0.6013], ["O", 0.0887, 0.4743, 0.4785], ["O", 0.2416, 0.4954, 0.9531], ["Ta", 0.4036, 0.9781, 0.5876], ["Ta", 0.2019, 0.7469, 0.5403], ["O", 0.1323, 0.6915, 0.5973], ["Ta", 0.0995, 0.2128, 0.7474], ["Ta", 0.5642, 0.7469, 0.8515], ["O", 0.2931, 0.3142, 0.8411], ["Ta", 0.1225, 0.8639, 0.7652], ["O", 0.2739, 0.3071, 0.4679], ["O", 0.914, 0.0323, 0.8939], ["O", 0.7742, 0.1559, 0.4755], ["O", 0.4561, 0.3857, 0.7778], ["O", 0.418, 0.1454, 0.6145], ["O", 0.149, 0.0977, 0.7946], ["Ta", 0.5593, 0.4181, 0.5248], ["O", 0.1405, 0.1637, 0.8805], ["O", 0.8723, 0.3801, 0.9817], ["O", 0.0423, 0.3461, 0.7811], ["O", 0.6115, 0.1341, 0.9947], ["Ta", 0.2289, 0.4137, 0.5133], ["O", 0.0726, 0.6905, 0.9691], ["O", 0.1314, 0.9042, 0.9036], ["O", 0.2471, 0.5787, 0.5349], ["Ta", 0.0103, 0.086, 0.6577], ["O", 0.2052, 0.1316, 0.6565], ["O", 0.9544, 0.9049, 0.7775], ["O", 0.6687, 0.9593, 0.7461]]}, "definitions": "The barrier for holes is the channel's valence edge less the insulator's, and that for electrons is the insulator's conduction edge less the channel's. By our own rule, the glass's valence edge passes over one filled level for every 20 anions, which in oxides usually puts it 0.2 to 0.7 eV under the highest, and with nitrogen can put it further. Its conduction edge passes over up to as many empty levels that are spread over fewer than ten atoms.", "run_times": ["r²SCAN and HSE06 on the channel's crystal in our DFT code (8 atoms): 26 s on 16 vCPUs (Intel Xeon).", "melt, quench and vibrations of the glass with PET-MAD, 6 runs (98 atoms): 900 to 1,981 s each on 4 vCPUs (AMD EPYC, Intel Xeon).", "r²SCAN relaxation of the glass in our DFT code, 6 runs (98 atoms): 135 to 507 s each on 16 vCPUs (AMD EPYC, Intel Xeon).", "levels of the glass in our DFT code, once with HSE06 and twice with dielectric-dependent PBE0, 6 runs (98 atoms): 205 to 414 s each on 16 vCPUs (AMD EPYC).", "melt and quench of the insulator on the channel with PET-MAD, 10 runs (209 atoms): 581 to 1,205 s each on 16 vCPUs (AMD EPYC, Intel Xeon).", "r²SCAN relaxation of the stack in our DFT code, 10 runs (209 atoms): 126 to 290 s each on 16 vCPUs (AMD EPYC, Intel Xeon)."]}